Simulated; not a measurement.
{"formula": "KSrPS4", "space_group": "Pnma", "property": "Bader charges", "method": {"name": "r²SCAN+rVV10, with Bader's analysis of the density", "program": "our DFT code", "known_error": "In our tests on over 100 crystals, our DFT code's and VASP's mean charges of an element differed by 0.01 e in the median, and by about 0.3 e at most, in perchlorates, where our DFT code's match a calculation with all the electrons."}, "notes": ["A Bader charge is not an oxidation state: in a salt it's usually smaller, and in an alloy it also counts how the atoms share the space.", "Our own script averages the atoms' charges, and gives any maximum of the density on a bond between two like atoms of a non-metal or metalloid to those atoms.", "The remaining notes are on the crystal's structure and ground state.", "The gap in r²SCAN+rVV10 is typically 20 to 30% too narrow, by our tests."], "values": {"mean_charges_e": {"K": 0.86, "Sr": 1.56, "P": 1.62, "S": -1.01}, "mean_basin_volumes_Å3": {"K": 22.2, "Sr": 18.6, "P": 9.8, "S": 32.2}}, "structure": {"cell": {"a": 16.677, "b": 6.62, "c": 6.549}, "sites": [["K", "4c", 0.2117, 0.25, 0.0235], ["Sr", "4c", 0.4768, 0.25, 0.21], ["P", "4c", 0.4014, 0.25, 0.7214], ["S", "4c", 0.0222, 0.25, 0.8435], ["S", "4c", 0.3305, 0.25, 0.4696], ["S", "8d", 0.1224, 0.5028, 0.3981]], "relaxed_in": "r²SCAN+rVV10", "starting_structure": "a measured one from the Crystallography Open Database"}, "ground_state": {"method": "r²SCAN+rVV10", "program": "our DFT code", "energy_above_hull_meV_per_atom": 0, "magnetic_order": "none"}, "run_times": {"this_property": ["Our DFT code, r²SCAN+rVV10 single point with Bader charges (28 atoms, 60 k-points): 24 s on 16 vCPUs (AMD EPYC)."]}}